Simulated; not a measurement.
{"formula": "Rb3Sc(OH)6", "space_group": "R-3c", "property": "Seebeck coefficient against doping and temperature", "of": {"carriers": "electrons"}, "method": {"name": "Boltzmann equation at a constant relaxation time, on r²SCAN's bands with spin–orbit coupling", "program": "The DFT code and BoltzTraP2 26.3.1", "known_error": "In our only tests with gaps over 1 eV in r²SCAN, on three oxides and TiCoSb, whose gaps reach 2.2 eV, it fell short of all 14 measured coefficients, typically by a third."}, "notes": ["BoltzTraP2 interpolated the bands from 47 k-points that symmetry leaves distinct, and misses further points near the edges by about 3 meV.", "Each mass is that of one parabolic band with as many electrons and the same conductivity or Seebeck coefficient.", "The values without an axis are for grains of all orientations side by side.", "While one sign of carrier conducts, the coefficient depends on how the relaxation time changes with energy, and not on its length. The second set of values has scattering in proportion to the density of states, which in doped crystals missed measurements by more, nearly always falling short, and sometimes had the wrong sign.", "The highest power factor is sought among the dopings of 10¹⁷ to 10²¹ per cm³ that give the coefficient the carriers' own sign, and leave the Fermi level within 0.5 eV of the gap.", "Doping only moves the Fermi level in the static crystal's bands, which is crude at 10²¹ per cm³. Phonon drag and polarons are left out, and whether the crystal can be so doped or so heated isn't calculated.", "The remaining notes are on the crystal's structure and ground state.", "The gap in r²SCAN is typically 20 to 30% too narrow, by our tests."], "caution": "Some of these results are doubtful; see the notes after them.", "structure": {"cell": {"a": 11.376, "c": 11.408}, "sites": [["Rb", "18e", 0.3792, 0, 0.25], ["Sc", "6b", 0, 0, 0], ["O", "36f", 0.0162, 0.1603, 0.3913], ["H", "36f", 0.0563, 0.158, 0.3177]], "relaxed_in": "r²SCAN", "starting_structure": "a calculated one from the Materials Project"}, "values": {"net_doping_per_cm3": [1e+18, 1e+19, 1e+20, 1e+21], "seebeck_coefficient_microvolt_per_K": {"300 K": [-411, -220, -72, null], "600 K": [-501, -306, -130, null], "900 K": [-555, -358, -174, null]}, "seebeck_coefficient_with_scattering_by_density_of_states_microvolt_per_K": {"300 K": [-361, -175, -47, null], "600 K": [-451, -257, -90, null], "900 K": [-503, -307, -127, null]}, "seebeck_coefficient_by_axis_microvolt_per_K": {"a": {"300 K": [-410, -219, -72, null], "600 K": [-501, -305, -129, null], "900 K": [-554, -357, -172, null]}, "c": {"300 K": [-411, -220, -73, null], "600 K": [-502, -306, -131, null], "900 K": [-557, -360, -176, null]}}, "conductivity_over_relaxation_time_1e18_per_ohm_m_s": {"300 K": [0.052, 0.52, 5.0, null], "600 K": [0.051, 0.5, 4.9, null], "900 K": [0.049, 0.49, 4.7, null]}, "conductivity_over_relaxation_time_by_axis_1e18_per_ohm_m_s": {"a": {"300 K": [0.05, 0.5, 4.8, null], "600 K": [0.049, 0.48, 4.6, null], "900 K": [0.047, 0.46, 4.5, null]}, "c": {"300 K": [0.057, 0.56, 5.4, null], "600 K": [0.055, 0.55, 5.3, null], "900 K": [0.053, 0.53, 5.2, null]}}, "fermi_level_above_the_conduction_band_bottom_eV": {"300 K": [-0.06, 0.01, 0.14, null], "600 K": [-0.17, -0.05, 0.12, null], "900 K": [-0.31, -0.12, 0.1, null]}, "conductivity_mass_in_electron_masses": {"300 K": [0.54, 0.54, 0.57, null], "600 K": [0.56, 0.56, 0.58, null], "900 K": [0.58, 0.58, 0.6, null]}, "seebeck_mass_in_electron_masses": {"300 K": [0.53, 0.53, 0.54, null], "600 K": [0.53, 0.53, 0.54, null], "900 K": [0.54, 0.54, 0.55, null]}, "highest_power_factor_over_relaxation_time_1e10_W_per_m_K2_s": {"300 K": 3.0, "600 K": 8.2, "900 K": 15}, "doping_at_that_power_factor_per_cm3": {"300 K": 3e+19, "600 K": 9e+19, "900 K": 2e+20}, "seebeck_coefficient_at_that_power_factor_microvolt_per_K": {"300 K": -131, "600 K": -135, "900 K": -134}, "gap_of_these_bands_eV": 4.39}, "ground_state": {"method": "r²SCAN", "program": "dft", "energy_above_hull_meV_per_atom": 10, "magnetic_order": "none"}, "notes_on_the_results": {"notes": ["The bands have a gap of 4.39 eV, against a gap of 4.40 eV without spin–orbit coupling.", "Within 0.3 eV of their bottom, the conduction bands have minima at Γ (one valley).", "A null Seebeck coefficient at one doping is where the Fermi level would lie over 0.5 eV beyond the gap, which wasn't calculated."]}, "run_times": {"this_property": ["r²SCAN+SOC single point with band energies, 3 runs (32 atoms, 3×3×3 k-mesh): from 22 s (bands at 12 k-points) to 42 s (bands at 42 k-points) on 16 vCPUs (Intel Xeon), summing to 94 s.", "BoltzTraP2, band interpolation and Boltzmann transport (32 atoms, 20 bands, 47 irreducible k-points): 6 s on 4 vCPUs (AMD EPYC).", "BoltzTraP2, band interpolation and search for valleys (32 atoms, 20 bands, 47 irreducible k-points): 3 s on 4 vCPUs (AMD EPYC).", "Together these used 26 vCPU-minutes."]}}